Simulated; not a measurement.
{"formula": "SrGeN2", "space_group": "I-42d", "property": "effective masses", "method": {"name": "r²SCAN without spin–orbit coupling or phonons, as the bare bands' conductivity masses, averaged over each edge's carriers at 300 K", "program": "The DFT code and BoltzTraP2 26.3.1", "known_error": "In our tests against HSE06 with spin–orbit coupling, r²SCAN's mean masses were 8% off for the electrons of 12 semiconductors and 13% off for the holes of nine, which were mostly too light."}, "notes": ["A carrier's mass is the harmonic mean over directions.", "The distance to the next band is the least at one k-point, among the states within 0.1 eV of the edge.", "The remaining notes are on the crystal's structure and ground state.", "The gap in r²SCAN is typically 20 to 30% too narrow, by our tests."], "structure": {"cell": {"a": 5.646, "c": 7.19}, "sites": [["Sr", "4a", 0, 0, 0], ["Ge", "4b", 0, 0, 0.5], ["N", "8d", 0.3499, 0.25, 0.125]], "relaxed_in": "r²SCAN", "starting_structure": "a calculated one from the Open Quantum Materials Database"}, "values": {"electron_mass_mₑ": 0.31, "electron_masses_by_direction_mₑ": {"in the ab plane": 0.32, "along c": 0.29}, "electron_density_of_states_mass_mₑ": 0.31, "effective_density_of_conduction_states_at_300_K_per_cm3": 4.2e+18, "conduction_bottom_at": "Γ", "distance_to_the_next_conduction_band_eV": 0.79, "hole_mass_mₑ": 1.4, "hole_masses_by_direction_mₑ": {"in the ab plane": 2.9, "along c": 0.72}, "hole_density_of_states_mass_mₑ": 2.1, "effective_density_of_valence_states_at_300_K_per_cm3": 7.7e+19, "valence_top_at": "Γ", "distance_to_the_next_valence_band_eV": 0.34}, "ground_state": {"method": "r²SCAN", "program": "dft", "energy_above_hull_meV_per_atom": 23, "magnetic_order": "none"}, "notes_on_the_results": {"notes": ["The remaining notes are on the crystal's structure and ground state.", "The crystal lies 23 meV per atom above another structure of this formula, one from Alexandria in space group C2/c."]}, "run_times": {"this_property": ["r²SCAN single point with band energies, 4 runs (8 atoms, 72 k-points): from 9 s (bands at 50 k-points) to 20 s (bands at 151 k-points) on 4 vCPUs, summing to 54 s.", "r²SCAN single point with band energies, 2 runs (8 atoms, 72 k-points, bands at 320 k-points): 8 to 15 s each on 16 vCPUs (AMD EPYC).", "BoltzTraP2, band interpolation and Boltzmann transport (8 atoms, 4 bands, 351 irreducible k-points): 16 s on 4 vCPUs (AMD EPYC).", "Together these used 11 vCPU-minutes."]}}